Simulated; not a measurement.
{"material": "amorphous Ga₄₆Zn₃₈Ge₁₆ oxide", "family": "amorphous oxide semiconductors", "design": {"base": "Ga", "second": "Zn", "second_percent": 38, "third": "Ge", "third_percent": 16, "fourth": null, "fourth_percent": 0}, "nominal_atomic_percent": {"Ga": 19.25, "Ge": 6.69, "O": 58.16, "Zn": 15.9}, "method": "One cell of this glass, which learned potentials quenched from the melt and DFT then relaxed. One cell's values scatter about the glass's. Springs kept the hot anions from pairing. So fast a quench leaves more disorder than a real glass has, and the composition may really crystallise or unmix. VASP then calculated the cells in r²SCAN+rVV10 at one k-point, without spin. A cell counts as relaxed if no force is over 0.15 eV/Å. A learned potential proposes how the ions follow a strain or a field, and directions in which it slides are pinned. That can leave one cell's modulus a fifth too high. The moduli are Voigt's averages, an upper bound. Neighbours are counted within 1.32 times the cation's usual distance to its three nearest anions, and their means are over the cations. The mean bond length averages each kind of bond's median. The formation energy is from the elements' crystals and molecules, whose runs had their own cutoff and k-meshes, with no correction. The electrons' responses are plain r²SCAN's. The spectrum is of independent electrons on a finer mesh, with the empty bands raised by HSE06's shift. Tauc's line is fitted where α is 30,000 to 200,000 per cm, and no gap is given where it ends well below the cells' lowest transitions. The index is at 633 nm, from ε∞ in a finite field, with that spectrum's dispersion.", "check_against_measurements": {"summary": "Against measurements on dense films and bulk glasses of oxides and oxynitrides, this method's mean error, and its root-mean-square error in a change, were: density 1% low and 5% (45 cases); Young's modulus 18% low and 21% (29 cases); index 1% high and 3% (34 cases); dielectric constant κ 3% low and 37% (76 cases); Tauc gap 13% low and 23% (31 cases, and 1 with no value). Over amorphous materials of all sorts, they were 1% high and 2% for 50 bond lengths, and 1% high and 13% for 53 coordination numbers. No formation energy or thermal conductivity was compared.", "properties": {"density": {"bar": "met", "least_change_taken_as_resolved": "12%"}, "Young's modulus": {"bar": "missed, with an error in a change of 21% (23% among films), against a bar of 11% and 64% for predicting no change", "least_change_taken_as_resolved": "26%"}, "refractive index": {"bar": "missed, with an error in a change of 4.1% among films, against a bar of 3.5% and 19% for predicting no change", "least_change_taken_as_resolved": "7%"}, "dielectric constant κ": {"bar": "missed, with an error in a change of 37% (45% among films), against a bar of 15% and 90% for predicting no change", "least_change_taken_as_resolved": "57%"}, "mean bond length": {"bar": "missed, with an error in a change of 2.7% among films, against a bar of 2% and 22% for predicting no change", "least_change_taken_as_resolved": "4%"}, "mean coordination number": {"bar": "missed, with an error in a change of 13% (15% among films), against a bar of 10% and 69% for predicting no change", "least_change_taken_as_resolved": "17%"}}}, "atoms_in_the_cell": {"Ga": 20, "Ge": 7, "O": 60, "Zn": 16}, "density_g_per_cm3": 5.261, "youngs_modulus_gpa": 77.261, "mean_coordination": 4.651, "mean_bond_length_angstrom": 1.919, "formation_energy_ev_per_atom": -1.803, "bulk_modulus_gpa": 73.572, "shear_modulus_gpa": 29.156, "failures": [], "structure_from_the_learned_potential": {"cubic_cell_side_angstrom": 10.815, "positions_angstrom": {"Ga": [[2.586, 3.393, 10.739], [6.88, 5.535, 0.647], [10.711, 10.331, 7.08], [7.362, 9.846, 4.623], [8.602, 7.404, 3.167], [8.49, 7.802, 10.549], [8.9, 7.563, 6.569], [2.634, 9.591, 8.373], [0.231, 1.683, 1.807], [6.862, 6.348, 8.319], [5.423, 7.549, 4.26], [6.503, 2.405, 5.593], [4.27, 5.533, 1.748], [5.149, 8.713, 7.114], [0.495, 8.161, 5.149], [3.303, 1.097, 5.567], [6.624, 3.115, 9.032], [2.468, 6.749, 3.511], [7.83, 9.775, 7.788], [0.411, 7.531, 8.868]], "Ge": [[1.67, 10.126, 3.639], [4.076, 4.938, 5.452], [8.403, 1.878, 3.538], [4.589, 0.063, 2.871], [10.754, 4.469, 9.267], [3.768, 0.351, 0.135], [0.642, 5.057, 1.605]], "O": [[1.602, 6.66, 5.241], [7.786, 9.539, 10.814], [10.667, 5.236, 0.061], [1.426, 8.399, 3.389], [5.152, 6.354, 0.357], [0.985, 10.346, 8.705], [4.737, 1.787, 3.039], [5.41, 0.892, 0.502], [7.647, 0.869, 4.796], [3.349, 10.476, 4.223], [5.085, 1.284, 5.934], [3.93, 10.105, 9.574], [9.29, 3.643, 8.803], [5.901, 8.921, 5.429], [10.097, 1.2, 0.326], [10.428, 5.531, 2.893], [2.863, 0.743, 7.324], [4.847, 2.454, 8.988], [2.162, 2.151, 4.618], [10.767, 1.384, 6.912], [7.949, 6.009, 6.778], [9.713, 7.23, 4.8], [10.724, 8.336, 7.076], [3.56, 10.2, 1.612], [7.081, 6.786, 4.049], [5.52, 4.014, 5.239], [2.156, 5.983, 1.793], [6.019, 9.915, 3.061], [2.264, 7.699, 8.86], [2.524, 1.516, 10.652], [5.262, 7.351, 8.318], [9.292, 10.664, 8.353], [7.751, 1.4, 1.988], [6.018, 4.774, 2.218], [8.203, 6.919, 1.447], [3.039, 4.946, 9.841], [3.803, 3.689, 1.363], [10.145, 1.996, 3.449], [3.187, 4.845, 3.928], [8.494, 9.395, 6.072], [7.034, 3.635, 0.117], [10.257, 8.353, 10.193], [0.075, 5.864, 8.229], [7.56, 1.509, 9.433], [3.11, 4.824, 6.896], [5.992, 4.728, 8.407], [10.344, 4.009, 5.868], [8.52, 9.264, 3.246], [4.194, 7.165, 2.944], [4.521, 6.639, 5.622], [1.149, 0.22, 2.317], [6.067, 10.197, 7.988], [7.754, 6.216, 9.953], [1.155, 3.196, 9.352], [7.755, 3.298, 4.311], [0.725, 10.034, 5.213], [3.343, 8.878, 6.825], [7.481, 2.732, 7.118], [1.192, 3.316, 1.58], [8.077, 8.046, 8.298]], "Zn": [[4.104, 4.17, 8.422], [3.939, 6.695, 9.718], [6.525, 10.789, 10.002], [1.429, 1.565, 8.391], [6.796, 4.907, 3.955], [9.051, 1.814, 7.996], [5.665, 2.782, 1.404], [10.764, 5.398, 4.773], [2.783, 6.882, 6.95], [7.575, 10.169, 1.783], [4.792, 0.949, 7.887], [8.425, 2.202, 0.22], [10.208, 10.337, 10.143], [8.747, 4.273, 6.863], [0.359, 2.418, 5.291], [3.081, 3.005, 3.101]]}}, "structure_relaxed_by_dft": {"cubic_cell_side_angstrom": 10.725, "positions_angstrom": {"Ga": [[2.569, 3.376, 10.694], [6.876, 5.483, 0.655], [10.475, 10.22, 6.944], [7.533, 9.724, 4.606], [8.749, 7.23, 3.075], [8.393, 7.699, 10.353], [8.897, 7.483, 6.582], [2.589, 9.6, 8.235], [0.376, 1.695, 1.639], [6.761, 6.204, 8.21], [5.516, 7.681, 4.043], [6.464, 2.378, 5.49], [4.286, 5.489, 1.763], [5.095, 8.555, 6.958], [0.575, 8.14, 5.113], [3.294, 1.035, 5.499], [6.401, 3.044, 9.067], [2.518, 6.748, 3.464], [7.697, 9.731, 7.819], [0.44, 7.455, 8.835]], "Ge": [[1.761, 10.038, 3.499], [4.145, 5.037, 5.402], [8.372, 1.858, 3.411], [4.675, 0.036, 2.765], [10.679, 4.411, 9.165], [3.492, 0.284, 0.289], [0.586, 5.147, 1.561]], "O": [[1.647, 6.603, 5.196], [7.594, 9.387, 10.675], [10.531, 5.27, 0.005], [1.441, 8.311, 3.323], [5.148, 6.274, 0.325], [0.929, 10.313, 8.599], [4.837, 1.748, 3.156], [5.173, 0.694, 0.786], [7.638, 0.843, 4.688], [3.416, 10.359, 4.199], [5.04, 1.335, 5.971], [3.798, 10.069, 9.588], [9.219, 3.556, 8.742], [6.05, 8.889, 5.412], [10.032, 1.238, 0.224], [10.265, 5.684, 2.859], [2.819, 0.742, 7.271], [4.559, 2.425, 9.135], [2.149, 2.083, 4.513], [10.562, 1.361, 6.74], [7.881, 5.936, 6.695], [9.696, 7.196, 4.84], [10.703, 8.242, 7.066], [3.314, 10.048, 1.788], [7.147, 6.805, 3.959], [5.55, 4.052, 5.237], [2.124, 5.996, 1.762], [5.99, 9.618, 2.986], [2.281, 7.683, 8.826], [2.271, 1.502, 0.252], [5.198, 7.245, 8.231], [9.17, 10.614, 8.373], [7.651, 1.293, 1.914], [6.025, 4.748, 2.25], [8.144, 6.86, 1.36], [2.91, 4.974, 9.818], [3.82, 3.633, 1.386], [10.089, 2.113, 3.267], [3.263, 4.863, 3.865], [8.608, 9.424, 6.134], [6.963, 3.557, 0.155], [10.179, 8.277, 10.143], [0.111, 5.8, 8.111], [7.241, 1.394, 9.388], [3.116, 4.882, 6.806], [5.843, 4.601, 8.295], [10.278, 3.962, 5.772], [8.622, 9.135, 3.199], [4.219, 7.165, 2.829], [4.605, 6.739, 5.476], [0.837, 0.081, 2.3], [5.907, 10.062, 7.954], [7.718, 6.05, 9.794], [1.196, 3.142, 9.232], [7.681, 3.257, 4.194], [0.817, 9.987, 5.152], [3.287, 8.806, 6.719], [7.405, 2.681, 7.047], [1.149, 3.43, 1.54], [8.001, 7.977, 8.244]], "Zn": [[3.936, 4.16, 8.385], [3.884, 6.697, 9.678], [6.204, 10.562, 10.009], [1.265, 1.589, 8.142], [6.83, 4.952, 3.996], [8.89, 1.772, 7.94], [5.695, 2.763, 1.547], [0.011, 5.407, 4.779], [2.701, 6.844, 6.95], [7.63, 9.949, 1.75], [4.739, 0.999, 7.887], [8.328, 2.095, 0.145], [10.194, 10.252, 10.068], [8.677, 4.189, 6.771], [0.309, 2.356, 5.107], [3.143, 3.0, 3.135]]}}, "run_times": ["melt and quench on the learned potential PET-MAD-S 1.6 (with VASP's single points, to correct its pressure), 6 runs (103 to 105 atoms): 2,921 to 3,730 s each on 16 vCPUs (AMD EPYC).", "r²SCAN+rVV10 relaxation in VASP, 6 runs (103 to 105 atoms): 684 to 2,176 s each on 16 vCPUs (AMD EPYC, Intel Xeon).", "r²SCAN response to a field in VASP, 4 runs (103 to 105 atoms): 1,875 to 3,191 s each on 16 vCPUs (AMD EPYC, Intel Xeon).", "r²SCAN+rVV10 force constants in VASP, 4 runs (103 to 105 atoms): 1,246 to 1,959 s each on 16 vCPUs (AMD EPYC, Intel Xeon).", "r²SCAN+rVV10 elastic constants in VASP, 6 runs (103 to 105 atoms): 1,833 to 3,417 s each on 16 vCPUs (AMD EPYC, Intel Xeon).", "HSE06 levels in VASP, 4 runs (103 to 105 atoms): 246 to 457 s each on 16 vCPUs (AMD EPYC, Intel Xeon).", "r²SCAN optical spectrum in VASP, 4 runs (103 to 105 atoms): 1,686 to 2,236 s each on 16 vCPUs (AMD EPYC)."]}